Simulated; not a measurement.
{"material": "AlN with Zn on 8.33% of the cation sites and Hf on 8.33% of the cation sites, as a (0001) film at -1% biaxial strain", "series": ["AlN with 4 X on cation sites and 4 Hf on cation sites, in a cell of 48 formula units, as a film at -1% strain: the element X changes", "AlN with 4 Zn on cation sites and 4 X on cation sites, in a cell of 48 formula units, as a film at -1% strain: the element X changes", "AlN with 4 Zn on cation sites and 4 Hf on cation sites, in a cell of 48 formula units, as a film: the strain changes", "AlN with n Zn on cation sites and n Hf on cation sites, in a cell of 48 formula units, as a film at -1% strain: the number n changes"], "method": "Plane-wave PAW DFT in our DFT code, with static nuclei, in a neutral periodic cell of 48 formula units, Al40Zn4Hf4N48. Structures were searched with the learned potential PET-MAD, which also proposed the steps, and relaxed on r²SCAN+rVV10's forces at the k-point (¼, ¼, ¼). Values in r²SCAN, PBEsol and LDA are each relaxed again in that functional, on its own lattice, and HSE06's are single points on the r²SCAN+rVV10 structures. Energies, gaps and charges are taken on four k-points that include Γ, after a search for lower electronic states, which also tries spin in the main method, and in the others if the gap is narrow. A gap is between the last filled and the first empty level there, a defect's included. The smooth cutoff is centred at 570 eV, or 510 eV in HSE06. The film is a bulk cell with no surfaces, whose plane is held at this strain from the same composition's stress-free wurtzite phase (positive is tensile). Its height is free. The cations are in one fixed quasi-random arrangement. Coordinations are Hoppe's effective ones, with their weighted bond lengths. The dopants' and vacancies' sites aren't searched again in the reversed state, so it can differ in energy. Uniform reversal is a climbing elastic band on which the columns of atoms along c are held in step. The atoms are otherwise free. A barrier is its top over the starting state. That top wasn't tested for a second unstable direction, so a lower way may lie beside it. The polarisation is half the charge that a reversal moves along c, by Berry phases. Those phases, and the images' and the reversed state's energies, are at (¼, ¼, ¼). The steepest slope is the field along c at which the band's own path would run downhill throughout. Nothing is relaxed in a field, so it only estimates the intrinsic coercive field. Real films switch by nuclei and moving walls, at lower fields. The free path holds no atoms, and its barrier depends on the cell's size. It was searched with PET-MAD, on which its way between the saddles rests. The other methods have only the saddle that is highest in the main one.", "known_errors": ["The checks against measurements give mean differences, for r²SCAN+rVV10 unless another method is named. Our marks were set beforehand. A value's is in brackets, and changes between compositions or stresses have to be within 50% of their size, with 80% going the right way.", "The polarisation, against the remanent one of AlScN, AlBN, AlYN, AlGdN, GaScN and ZnMgO films: 7% off on 15 values (mark 10%); the changes are 37% off; 6 of 6 go the right way. This met our marks.", "The steepest slope of a uniform reversal's energy against its polarisation, in stress-free cells, against alloy films' coercive fields: 4.0 times as large on 9 values (mark 50%). This missed our marks. In clamped AlScN it's 6 times. Films switch by nuclei and moving walls.", "That slope's relative changes, against those of coercive fields: the changes are 39% off; 12 of 14 go the right way. This met our marks.", "Barriers have no measured values. Other dopants weren't checked, nor the effects of vacancies.", "VASP's r²SCAN+rVV10 differs by 1% on 6 barriers (of 228 meV per formula unit on average).", "In undoped crystals, on 24 barriers (of 409 meV per formula unit on average), the differences from the RPA are 3% for r²SCAN+rVV10, 4% for r²SCAN, 8% for PBEsol, 4% for LDA and 2% for HSE06.", "The free path is searched twice, the second time harder, and the lower sound one is kept. ", "Our DFT code warns that the Berry phases' mesh is coarse, but 2×2×4 k-points changed 7 polarisations by 0.2% at most.", "Another quasi-random arrangement of the dopants changed 12 uniform barriers by 4% on average, and 19 meV per formula unit at most."], "starting_state": {"r²SCAN+rVV10": {"a_A": 3.13, "c_A": 5.042, "c_over_a": 1.611, "mean_u": 0.3819, "least_and_most_buckling_of_a_column_A": [0.37, 0.66], "volume_per_cation_site_A3": 21.39, "by_element": {"Al": {"coordination": 4.0, "bond_A": 1.885, "bader_charge_e": 2.5}, "Zn": {"coordination": 3.9, "bond_A": 2.024, "bader_charge_e": 1.09}, "Hf": {"coordination": 4.0, "bond_A": 2.028, "bader_charge_e": 2.32}, "N": {"coordination": 3.9, "bond_A": 1.902, "bader_charge_e": -2.37}}, "mean_stress_in_the_plane_GPa": -4.4}, "gap_eV": {"r²SCAN+rVV10": 2.92, "HSE06": 3.74}}, "uniform_reversal": {"by the layered hexagonal structure": {"motion": "Each buckled layer flattens, and buckles the other way.", "barrier_meV_per_formula_unit": {"r²SCAN+rVV10": 430.8, "r²SCAN": 433.4, "PBEsol": 394.0, "LDA": 404.9, "HSE06": 429.5}, "polarisation_uC_per_cm2": {"r²SCAN+rVV10": 131.0, "r²SCAN": 130.8, "PBEsol": 130.1, "LDA": 132.2}, "steepest_slope_as_a_field_there_and_back_MV_per_cm": {"r²SCAN+rVV10": [35.5, 35.5], "r²SCAN": [35.6, 35.6], "PBEsol": [32.6, 32.5], "LDA": [33.8, 33.8]}, "reversed_state's_energy_meV_per_formula_unit": {"r²SCAN+rVV10": 3.3, "r²SCAN": 3.5, "PBEsol": 2.9, "LDA": 2.7}, "r²SCAN+rVV10": {"anions'_mean_travel_against_the_cations_A": 1.188, "effective_charge_of_an_anion_over_that_travel_e": -2.95, "images": {"charge_switched_uC_per_cm2": [0.0, 8.1, 21.6, 42.5, 69.7, 99.8, 131.0, 161.7, 191.7, 219.3, 240.1, 253.7, 262.0], "energy_meV_per_formula_unit": [0.0, 21.4, 81.5, 179.2, 299.5, 395.2, 430.8, 396.3, 301.5, 180.0, 82.6, 23.7, 3.3], "largest_force_left_eV_per_A": 0.04}}, "top": {"r²SCAN+rVV10": {"a_A": 3.13, "c_A": 4.587, "c_over_a": 1.465, "mean_u": 0.4997, "least_and_most_buckling_of_a_column_A": [-0.01, 0.02], "volume_per_cation_site_A3": 19.46, "by_element": {"Al": {"coordination": 3.3, "bond_A": 1.808, "bader_charge_e": 2.52}, "Zn": {"coordination": 3.2, "bond_A": 1.908, "bader_charge_e": 1.11}, "Hf": {"coordination": 4.0, "bond_A": 1.992, "bader_charge_e": 2.32}, "N": {"coordination": 3.3, "bond_A": 1.826, "bader_charge_e": -2.39}}, "mean_stress_in_the_plane_GPa": -35.5}, "gap_eV": {"r²SCAN+rVV10": 2.53, "HSE06": 3.26}}}}, "lowest_free_path_found": {"search": "PET-MAD relaxed 10 paths, towards 1 reversed state. The one that was kept, by its r²SCAN+rVV10 top, began as the route by the layered hexagonal structure, taken by single columns. It has 20 high summits in PET-MAD, of which r²SCAN+rVV10 refined 1.", "barrier_meV_per_formula_unit": {"r²SCAN+rVV10": 90.1, "r²SCAN": 85.9, "PBEsol": 87.4, "LDA": 91.3, "HSE06": 85.9}, "r²SCAN+rVV10": {"barrier_eV_per_cell": 4.32, "barrier_over_the_lowest_uniform_one": 0.21, "columns_at_the_top": {"under a fifth of the way": 15, "on their way": 2, "over four fifths of the way": 7}}, "top": {"r²SCAN+rVV10": {"a_A": 3.13, "c_A": 5.13, "c_over_a": 1.639, "mean_u": 0.4588, "least_and_most_buckling_of_a_column_A": [-0.71, 0.68], "volume_per_cation_site_A3": 21.76, "by_element": {"Al": {"coordination": 3.9, "bond_A": 1.877, "bader_charge_e": 2.5}, "Zn": {"coordination": 3.7, "bond_A": 1.996, "bader_charge_e": 1.09}, "Hf": {"coordination": 4.1, "bond_A": 2.035, "bader_charge_e": 2.33}, "N": {"coordination": 3.8, "bond_A": 1.894, "bader_charge_e": -2.37}}, "mean_stress_in_the_plane_GPa": -5.7}, "gap_eV": {"r²SCAN+rVV10": 2.9, "HSE06": 3.72}}}, "changes": {"from": "AlN with Zn on 8.33% of the cation sites and Hf on 8.33% of the cation sites, as a (0001) film at 0% biaxial strain", "the barrier to uniform reversal by the layered hexagonal structure, in meV per formula unit": {"r²SCAN+rVV10": 72.2, "r²SCAN": 70.3, "PBEsol": 70.7, "LDA": 74.1, "HSE06": 70.9, "methods_agree_on_the_sign": "yes"}, "the barrier on the lowest free path found, in meV per formula unit": {"r²SCAN+rVV10": 7.0, "r²SCAN": 5.9, "PBEsol": 6.6, "LDA": 7.4, "HSE06": 5.8, "methods_agree_on_the_sign": "yes"}, "the polarisation that reverses by the layered hexagonal structure, in μC/cm²": {"r²SCAN+rVV10": 5.3, "r²SCAN": 5.3, "PBEsol": 5.6, "LDA": 5.7, "methods_agree_on_the_sign": "yes"}}, "r²SCAN+rVV10_structure_at_the_top_by_the_layered_hexagonal_structure": {"cell_A": [[9.39, 0.0, 0.0], [0.0, 10.842, 0.0], [0.0, 0.0, 9.174]], "fractional_positions": {"Al": "0.0042 0.9994 0.9693; 0.1670 0.2450 0.9684; 0.0006 0.1627 0.2181; 0.1673 0.4111 0.2039; 0.9938 0.9994 0.4719; 0.1599 0.2464 0.4719; 0.9998 0.1642 0.7226; 0.1627 0.4098 0.7364; 0.0021 0.5027 0.9573; 0.1675 0.7560 0.9458; 0.0041 0.6733 0.2161; 0.1669 0.9254 0.2342; 0.9988 0.5024 0.4855; 0.1631 0.7545 0.4933; 0.9997 0.6674 0.7246; 0.1666 0.9244 0.7079; 0.3305 0.0023 0.9687; 0.4972 0.2474 0.9579; 0.3317 0.1690 0.2294; 0.4985 0.4025 0.2113; 0.5076 0.2436 0.4808; 0.3310 0.1651 0.7103; 0.3357 0.4969 0.9584; 0.4968 0.7524 0.9432; 0.4969 0.9313 0.2221; 0.5003 0.7560 0.4976; 0.4998 0.9251 0.7198; 0.8349 0.2488 0.9567; 0.6644 0.1599 0.2051; 0.6709 0.9992 0.4726; 0.8315 0.2462 0.4847; 0.6681 0.1611 0.7337; 0.8368 0.4147 0.7222; 0.6648 0.4986 0.9485; 0.8358 0.7500 0.9564; 0.8353 0.9220 0.2064; 0.6697 0.4989 0.4940; 0.8357 0.7529 0.4860; 0.6693 0.6696 0.7217; 0.8332 0.9196 0.7343", "Zn": "0.3348 0.0037 0.4704; 0.5042 0.4093 0.7281; 0.3315 0.6676 0.7216; 0.6638 0.9973 0.9700", "Hf": "0.3263 0.6677 0.2153; 0.3355 0.4926 0.4894; 0.8382 0.4136 0.2216; 0.6655 0.6730 0.2212", "N": "0.0002 0.0015 0.2194; 0.1616 0.2486 0.2184; 0.9960 0.1648 0.4738; 0.1509 0.4099 0.4714; 0.9980 0.0009 0.7216; 0.1638 0.2473 0.7217; 0.9992 0.1663 0.9669; 0.1661 0.4145 0.9679; 0.0170 0.5106 0.2167; 0.1554 0.7636 0.2215; 0.9993 0.6660 0.4797; 0.1584 0.9176 0.4739; 0.0006 0.4995 0.7261; 0.1593 0.7572 0.7177; 0.0030 0.6674 0.9607; 0.1664 0.9173 0.9682; 0.3294 0.0061 0.2059; 0.5014 0.2405 0.2184; 0.3319 0.1802 0.4705; 0.5179 0.4081 0.4560; 0.3313 0.0021 0.7334; 0.5011 0.2381 0.7204; 0.3320 0.1693 0.9694; 0.5012 0.4155 0.9815; 0.3338 0.4835 0.2225; 0.4949 0.7691 0.2207; 0.3329 0.6759 0.4600; 0.5062 0.9164 0.4761; 0.3263 0.4931 0.7200; 0.5072 0.7543 0.7200; 0.3315 0.6642 0.9780; 0.4908 0.9131 0.9654; 0.6692 0.9981 0.2347; 0.8327 0.2361 0.2175; 0.6713 0.1648 0.4731; 0.8356 0.4159 0.4712; 0.6704 0.9988 0.7075; 0.8340 0.2507 0.7241; 0.6679 0.1736 0.9657; 0.8352 0.4181 0.9725; 0.6548 0.4938 0.2196; 0.8460 0.7574 0.2181; 0.6669 0.6660 0.4720; 0.8345 0.9136 0.4713; 0.6766 0.5043 0.7229; 0.8338 0.7510 0.7244; 0.6653 0.6665 0.9704; 0.8416 0.9132 0.9693"}}, "run_times": ["one route's r²SCAN+rVV10 relaxations and elastic bands in our DFT code, with starts and steps from PET-MAD (96 atoms): 597 s on 8 vCPUs (AMD EPYC 9755).", "a search for paths with PET-MAD, and its r²SCAN+rVV10 saddles in our DFT code, 2 runs (96 atoms): 2,282 to 6,839 s each on 16 vCPUs (AMD EPYC 9755, Intel Xeon 6975P-C).", "r²SCAN+rVV10 single points in our DFT code, with a search for lower electronic states and Bader charges (96 atoms): 423 s on 8 vCPUs (AMD EPYC 9755).", "the phases, bands and saddle relaxed again in r²SCAN, in our DFT code, with steps from PET-MAD (96 atoms): 386 s on 8 vCPUs (AMD EPYC 9755).", "r²SCAN single points in our DFT code, with a search for lower electronic states (96 atoms): 279 s on 8 vCPUs (AMD EPYC 9755).", "the phases, bands and saddle relaxed again in PBEsol, in our DFT code, with steps from PET-MAD (96 atoms): 361 s on 8 vCPUs (AMD EPYC 9755).", "PBEsol single points in our DFT code, with a search for lower electronic states (96 atoms): 64 s on 8 vCPUs (AMD EPYC 9755).", "the phases, bands and saddle relaxed again in LDA, in our DFT code, with steps from PET-MAD (96 atoms): 466 s on 8 vCPUs (AMD EPYC 9755).", "LDA single points in our DFT code, with a search for lower electronic states (96 atoms): 50 s on 8 vCPUs (AMD EPYC 9755).", "HSE06 single points in our DFT code, with a search for lower electronic states (96 atoms): 26 s on one H100.", "r²SCAN+rVV10 single points in our DFT code, with a search for lower electronic states and Berry phases (96 atoms): 631 s on 8 vCPUs (AMD EPYC 9755).", "r²SCAN single points in our DFT code, with a search for lower electronic states and Berry phases (96 atoms): 382 s on 8 vCPUs (AMD EPYC 9755).", "PBEsol single points in our DFT code, with a search for lower electronic states and Berry phases (96 atoms): 130 s on 8 vCPUs (AMD EPYC 9755).", "LDA single points in our DFT code, with a search for lower electronic states and Berry phases (96 atoms): 111 s on 8 vCPUs (AMD EPYC 9755)."]}